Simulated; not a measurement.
{"formula": "FeRh2Cu2", "space_group": "R-3m", "property": "magnetocrystalline anisotropy and orbital moments", "method": {"name": "r²SCAN with spin–orbit coupling, in the projected form, by second variation, summed by tetrahedra", "program": "dft", "known_error": "On 20 ferromagnetic metals in our tests, given their measured structures and orders, it had the measured easy direction for 16 and the anisotropy constant within a factor of two for 10, but another order can reverse its sign. r²SCAN has no unique form for spins that can tilt. On 60 random magnets with small cells, in the DFT code but with smearing, older PAW data and coarser k-meshes, the spin–orbit part in its multicollinear form, which we trust less, differed from the projected form's by a median of 21%, and had the other sign for 6. In the projected form, second variation came within 10% of self-consistent runs for 56 of the 58 of those that had both."}, "notes": ["The anisotropy is for 0 K, and includes the dipolar energy. We haven't tested the orbital moments against measurements.", "The remaining notes are on the crystal's structure and ground state.", "r²SCAN puts the magnetic metals Cr, Fe and Co too low in energy beside many of their compounds, so one that has been made can seem unstable, most of all where that element is among its competing phases.", "r²SCAN can give a metal moments that are too large, or that the real one lacks, and can choose the wrong order."], "caution": "Some of these results are doubtful; see the notes after them.", "structure": {"cell": {"a": 4.142, "c": 12.9}, "sites": [["Fe", "3a", 0, 0, 0], ["Rh", "6c", 0, 0, 0.3978], ["Cu", "6c", 0, 0, 0.1918]], "relaxed_in": "r²SCAN", "starting_structure": "a calculated one from the Alexandria database"}, "values": {"anisotropy_constant_MJ_per_m3": -0.096, "anisotropy_energy_meV_per_magnetic_atom": -0.038, "easy_plane_at_right_angles_to": "c", "direction_is_clear_of_the_k_point_error": true, "field_that_turns_it_out_of_the_plane_T": 0.27, "spin_magnetisation_T": 0.91, "orbital_moments_μB": {"spins along c": {"Fe": 0.067, "Rh": 0.045, "Cu": 0.006}, "spins along a": {"Fe": 0.054, "Rh": 0.069, "Cu": 0.002}}}, "ground_state": {"method": "r²SCAN", "program": "dft", "energy_above_hull_meV_per_atom": 98, "magnetic_order": "ferromagnetic"}, "notes_on_the_results": {"notes": ["Spin–orbit coupling is added to the collinear state by second variation. In r²SCAN the spin moments within atomic spheres are Fe 3.27, Rh 0.86, Cu 0.07 μB. The magnetic atoms are taken to be those of Fe.", "The spins lie in the plane at right angles to c. Along c they cost 0.0384 meV per magnetic atom more, so K = −0.096 MJ/m³, to within about 0.036 from the k-points and how they are summed.", "In meV per magnetic atom, the energy along a less that along c is made of +0.019 from spin–orbit coupling in second variation with smearing, −0.014 from removing the smearing and −0.044 from the dipolar fields between the atoms (without a sample's shape). Half the change in each element's spin–orbit energy is Fe +0.492, Rh −0.680, Cu +0.216. That splits what two elements cause together equally between them, and would add up to the first part if second order were exact. The shares leave out what removing the smearing adds, so they are at best a rough guide to which element causes the anisotropy.", "Orbital moments are means over a site's atoms, projected on orthogonalised (Löwdin) atomic orbitals, in second variation, and positive where parallel to the atom's spin.", "As a magnet it has no easy axis, and so no magnetic hardness.", "The elements' parts nearly cancel, so second variation may be far off a self-consistent result.", "The dipolar part is summed over the spin density of the run without spin–orbit coupling. It leaves out each atom's field on itself, taking an atom to be all the points that lie nearest to it. With touching spheres as the atoms, it would be −0.043 meV per magnetic atom, in place of −0.044.", "In its projected form, r²SCAN sees the spin density only along the direction that is being tested, so a tilt of the spins away from that direction has no exchange field.", "The finest k-mesh has 18,225 points. The directions' energies are summed on it by tetrahedra, which have no smearing but converge more slowly with the k-mesh. The density, the spin and orbital moments and the elements' shares have a Gaussian smearing of 0.1 eV. The PAW data and the cutoff, of 561 eV, are the defaults of the DFT code.", "The remaining notes are on the crystal's structure and ground state.", "The ground state leaves out spin–orbit coupling, which is strong on Rh, and can change or remove the moments, and with them the order and any gap."]}, "run_times": {"this_property": ["r²SCAN single point (5 atoms, 675 k-points, spin-polarised): 14 s on 4 vCPUs (Intel Xeon).", "NumPy and SciPy, dipolar sum over the spin density: 3 s on 4 vCPUs (Intel Xeon).", "r²SCAN single point with force-theorem magnetic anisotropy, continued from the converged state, 2 runs (5 atoms, 675 k-points, spin-polarised): 95 s (5,400-point k-mesh for the non-self-consistent bands) and 2.9 min (18,225-point k-mesh for the non-self-consistent bands) on 4 vCPUs (Intel Xeon).", "Together these used 19 vCPU-minutes."]}}